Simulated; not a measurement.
{"material": "amorphous In₅₈Sn₃₀Ga₁₂ oxide", "family": "amorphous oxide semiconductors", "design": {"base": "In", "second": "Ga", "second_percent": 12, "third": "Sn", "third_percent": 30, "fourth": null, "fourth_percent": 0}, "nominal_atomic_percent": {"Ga": 4.53, "In": 21.89, "O": 62.26, "Sn": 11.32}, "method": "One cell of this glass, which learned potentials quenched from the melt and DFT then relaxed. One cell's values scatter about the glass's. Springs kept the hot anions from pairing. So fast a quench leaves more disorder than a real glass has, and the composition may really crystallise or unmix. VASP then calculated the cells in r²SCAN+rVV10 at one k-point, without spin. A cell counts as relaxed if no force is over 0.15 eV/Å. A learned potential proposes how the ions follow a strain or a field, and directions in which it slides are pinned. That can leave one cell's modulus a fifth too high. The moduli are Voigt's averages, an upper bound. Neighbours are counted within 1.32 times the cation's usual distance to its three nearest anions, and their means are over the cations. The mean bond length averages each kind of bond's median. The formation energy is from the elements' crystals and molecules, whose runs had their own cutoff and k-meshes, with no correction. The electrons' responses are plain r²SCAN's. The spectrum is of independent electrons on a finer mesh, with the empty bands raised by HSE06's shift. Tauc's line is fitted where α is 30,000 to 200,000 per cm, and no gap is given where it ends well below the cells' lowest transitions. The index is at 633 nm, from ε∞ in a finite field, with that spectrum's dispersion.", "check_against_measurements": {"summary": "Against measurements on dense films and bulk glasses of oxides and oxynitrides, this method's mean error, and its root-mean-square error in a change, were: density 1% low and 5% (45 cases); Young's modulus 18% low and 21% (29 cases); index 1% high and 3% (34 cases); dielectric constant κ 3% low and 37% (76 cases); Tauc gap 13% low and 23% (31 cases, and 1 with no value). Over amorphous materials of all sorts, they were 1% high and 2% for 50 bond lengths, and 1% high and 13% for 53 coordination numbers. No formation energy or thermal conductivity was compared.", "properties": {"density": {"bar": "met", "least_change_taken_as_resolved": "12%"}, "Young's modulus": {"bar": "missed, with an error in a change of 21% (23% among films), against a bar of 11% and 64% for predicting no change", "least_change_taken_as_resolved": "26%"}, "refractive index": {"bar": "missed, with an error in a change of 4.1% among films, against a bar of 3.5% and 19% for predicting no change", "least_change_taken_as_resolved": "7%"}, "dielectric constant κ": {"bar": "missed, with an error in a change of 37% (45% among films), against a bar of 15% and 90% for predicting no change", "least_change_taken_as_resolved": "57%"}, "mean bond length": {"bar": "missed, with an error in a change of 2.7% among films, against a bar of 2% and 22% for predicting no change", "least_change_taken_as_resolved": "4%"}, "mean coordination number": {"bar": "missed, with an error in a change of 13% (15% among films), against a bar of 10% and 69% for predicting no change", "least_change_taken_as_resolved": "17%"}}}, "atoms_in_the_cell": {"Ga": 4, "In": 22, "O": 61, "Sn": 11}, "density_g_per_cm3": 6.599, "youngs_modulus_gpa": 94.015, "mean_coordination": 5.432, "mean_bond_length_angstrom": 2.103, "formation_energy_ev_per_atom": -1.79, "bulk_modulus_gpa": 95.905, "shear_modulus_gpa": 35.169, "failures": [], "structure_from_the_learned_potential": {"cubic_cell_side_angstrom": 10.89, "positions_angstrom": {"Ga": [[4.817, 8.489, 1.643], [10.093, 8.293, 7.623], [4.416, 5.23, 0.585], [9.744, 2.663, 3.888]], "In": [[4.649, 7.525, 4.435], [2.338, 8.281, 6.667], [3.812, 2.828, 3.216], [7.2, 4.687, 4.513], [0.548, 0.703, 1.853], [6.665, 0.35, 2.435], [3.661, 0.599, 0.631], [7.067, 3.284, 1.289], [4.423, 2.587, 9.168], [4.631, 10.189, 8.185], [6.265, 7.838, 10.105], [6.989, 4.452, 8.985], [2.605, 8.332, 9.991], [2.304, 2.039, 6.464], [7.102, 0.858, 9.64], [4.442, 4.668, 6.11], [1.544, 5.158, 4.898], [0.88, 10.89, 9.379], [1.717, 3.994, 0.688], [3.008, 10.592, 3.905], [2.076, 5.113, 8.469], [10.682, 10.291, 4.848]], "O": [[2.915, 3.575, 4.99], [3.072, 6.437, 5.728], [0.416, 4.552, 9.733], [4.723, 10.412, 2.117], [5.463, 6.717, 0.855], [2.911, 2.359, 10.563], [7.553, 1.325, 0.744], [10.075, 0.95, 3.421], [4.165, 1.266, 4.601], [1.03, 7.595, 0.29], [6.116, 8.288, 2.983], [6.382, 8.112, 5.589], [0.701, 1.581, 7.968], [7.448, 6.47, 9.071], [3.314, 8.069, 2.645], [5.364, 8.245, 8.212], [8.912, 7.503, 0.138], [7.94, 5.528, 6.335], [2.048, 7.146, 8.391], [1.499, 0.57, 5.263], [5.578, 4.009, 10.667], [8.189, 6.1, 3.165], [10.186, 6.524, 8.285], [2.914, 5.418, 10.412], [5.324, 5.54, 4.374], [8.065, 9.669, 1.718], [1.35, 6.177, 3.085], [8.211, 3.444, 3.149], [5.523, 5.465, 7.659], [3.658, 9.195, 5.335], [1.116, 9.785, 3.092], [0.349, 8.752, 6.267], [0.886, 4.407, 6.838], [6.476, 10.886, 7.188], [8.871, 9.142, 4.471], [3.326, 3.645, 7.71], [4.995, 0.582, 9.859], [6.041, 3.251, 5.633], [0.184, 3.864, 3.495], [2.51, 1.284, 2.377], [8.311, 8.456, 7.255], [4.458, 8.874, 10.736], [10.385, 10.874, 0.263], [10.433, 5.989, 5.094], [4.107, 1.197, 7.285], [2.049, 10.271, 0.121], [7.393, 9.672, 9.863], [10.431, 9.256, 9.149], [6.446, 2.519, 8.49], [0.254, 2.469, 0.643], [3.382, 4.391, 1.924], [8.332, 4.099, 10.711], [9.179, 1.337, 9.19], [9.214, 3.686, 8.194], [10.603, 5.185, 1.106], [6.847, 0.299, 4.569], [2.563, 9.769, 8.323], [9.272, 0.132, 6.358], [10.17, 7.703, 2.566], [9.486, 3.058, 5.711], [5.62, 2.291, 2.379]], "Sn": [[8.149, 8.095, 2.935], [9.113, 9.461, 10.815], [6.765, 7.031, 7.23], [9.853, 5.044, 6.772], [5.652, 1.364, 5.891], [10.409, 6.37, 10.389], [9.685, 1.825, 7.276], [1.306, 7.96, 2.279], [7.613, 9.78, 5.881], [9.894, 3.06, 10.128], [10.198, 5.667, 3.02]]}}, "structure_relaxed_by_dft": {"cubic_cell_side_angstrom": 10.858, "positions_angstrom": {"Ga": [[4.822, 8.507, 1.601], [10.072, 8.254, 7.588], [4.412, 5.235, 0.567], [9.707, 2.653, 3.864]], "In": [[4.619, 7.481, 4.366], [2.36, 8.27, 6.639], [3.842, 2.869, 3.251], [7.162, 4.67, 4.478], [0.562, 0.719, 1.881], [6.661, 0.394, 2.447], [3.639, 0.658, 0.681], [7.04, 3.312, 1.254], [4.391, 2.588, 9.154], [4.645, 10.125, 8.289], [6.371, 7.769, 10.098], [6.983, 4.402, 8.89], [2.66, 8.155, 9.976], [2.286, 2.043, 6.476], [7.081, 0.872, 9.606], [4.408, 4.672, 6.087], [1.531, 5.157, 4.878], [0.958, 10.788, 9.382], [1.681, 4.017, 0.728], [3.01, 10.608, 3.911], [2.029, 5.08, 8.457], [10.646, 10.245, 4.832]], "O": [[2.886, 3.573, 4.987], [3.066, 6.425, 5.687], [0.404, 4.511, 9.731], [4.713, 10.4, 2.13], [5.513, 6.681, 0.856], [2.835, 2.379, 10.525], [7.569, 1.361, 0.733], [10.018, 0.927, 3.414], [4.178, 1.285, 4.63], [0.954, 7.587, 0.234], [6.103, 8.274, 2.954], [6.332, 8.074, 5.553], [0.715, 1.543, 7.984], [7.492, 6.398, 9.005], [3.312, 7.985, 2.538], [5.386, 8.183, 8.216], [8.789, 7.52, 0.148], [7.906, 5.488, 6.296], [2.027, 7.101, 8.316], [1.481, 0.582, 5.265], [5.544, 3.989, 10.577], [8.158, 6.093, 3.156], [10.162, 6.476, 8.253], [2.891, 5.53, 10.4], [5.277, 5.49, 4.299], [8.036, 9.692, 1.704], [1.339, 6.197, 3.069], [8.16, 3.416, 3.12], [5.504, 5.442, 7.627], [3.636, 9.149, 5.257], [1.137, 9.761, 3.096], [0.368, 8.72, 6.237], [0.873, 4.346, 6.807], [6.451, 10.817, 7.208], [8.833, 9.107, 4.449], [3.312, 3.647, 7.701], [4.985, 0.626, 9.9], [5.994, 3.247, 5.596], [0.18, 3.871, 3.481], [2.508, 1.339, 2.413], [8.287, 8.408, 7.212], [4.512, 8.827, 10.642], [10.423, 10.842, 0.267], [10.392, 5.991, 5.092], [4.067, 1.159, 7.321], [2.115, 10.173, 0.182], [7.378, 9.666, 9.821], [10.388, 9.224, 9.119], [6.417, 2.479, 8.388], [0.197, 2.504, 0.75], [3.383, 4.39, 1.908], [8.314, 4.117, 10.655], [9.152, 1.307, 9.18], [9.186, 3.645, 8.172], [10.526, 5.203, 1.11], [6.819, 0.325, 4.587], [2.584, 9.682, 8.337], [9.238, 0.106, 6.351], [10.136, 7.723, 2.521], [9.45, 3.02, 5.695], [5.576, 2.296, 2.302]], "Sn": [[8.125, 8.089, 2.889], [9.095, 9.484, 10.779], [6.745, 7.0, 7.192], [9.813, 4.997, 6.743], [5.636, 1.367, 5.96], [10.278, 6.346, 10.349], [9.68, 1.784, 7.265], [1.302, 7.968, 2.211], [7.568, 9.739, 5.858], [9.864, 3.015, 10.123], [10.163, 5.686, 3.022]]}}, "run_times": ["melt and quench on the learned potential PET-MAD-S 1.6 (with VASP's single points, to correct its pressure), 6 runs (98 to 101 atoms): 3,606 to 4,696 s each on 16 vCPUs (AMD EPYC, Intel Xeon).", "r²SCAN+rVV10 relaxation in VASP, 6 runs (98 to 101 atoms): 846 to 4,511 s each on 16 vCPUs (AMD EPYC, Intel Xeon).", "r²SCAN response to a field in VASP, 4 runs (98 to 101 atoms): 1,975 to 2,883 s each on 16 vCPUs (AMD EPYC, Intel Xeon).", "r²SCAN+rVV10 force constants in VASP, 4 runs (98 to 101 atoms): 1,377 to 3,120 s each on 16 vCPUs (AMD EPYC, Intel Xeon).", "r²SCAN+rVV10 elastic constants in VASP, 5 runs (98 to 101 atoms): 2,123 to 3,785 s each on 16 vCPUs (AMD EPYC).", "HSE06 levels in VASP, 4 runs (98 to 101 atoms): 281 to 418 s each on 16 vCPUs (AMD EPYC, Intel Xeon).", "r²SCAN optical spectrum in VASP, 4 runs (98 to 101 atoms): 1,322 to 1,623 s each on 16 vCPUs (AMD EPYC, Intel Xeon).", "r²SCAN+rVV10 elastic constants in VASP, with no result: 3,421 s on 16 vCPUs (Intel Xeon)."]}